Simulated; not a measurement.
{"formula": "AuAlAt4", "space_group": "I-4", "property": "refractive index and optical absorption", "method": {"name": "r²SCAN+rVV10 by independent particles, moved to HSE06's gap, without excitons, local fields, phonons or spin–orbit coupling", "program": "dft", "known_error": "In our test on PbTe, whose gap spin–orbit coupling nearly closes, this method falsely made it a solar cell of 28% efficiency."}, "notes": ["The onsets share the error of HSE06's gap. We have no test against measurement on compounds of Po or At, and in our tests on 56 of Tl, Pb or Bi, HSE06 without spin–orbit coupling missed the measured gap by 0.5 eV on average, and was usually too wide.", "The remaining notes are on the crystal's structure and ground state.", "Nearly all the compounds of At from which the hull is built are copies of like elements' compounds, so a missing competing phase is likelier than usual.", "Spin–orbit coupling, left out unless a result names it, is strong in At. In our r²SCAN tests it raised four astatides' formation energies by 0.2 eV per At atom, lowered KAtF₄'s by as much, and narrowed the astatides' gaps by up to 0.9 eV.", "The gap in r²SCAN+rVV10 is typically 20 to 30% too narrow, by our tests.", "With spin–orbit coupling a gap in r²SCAN+rVV10 is usually too narrow, so it needn't be nearer the real one than the gap without."], "caution": "Some of these results are doubtful; see the notes after them.", "structure": {"cell": {"a": 6.367, "c": 11.904}, "sites": [["Au", "2a", 0, 0, 0], ["Al", "2c", 0, 0.5, 0.25], ["At", "8g", 0.2263, 0.2332, 0.3728]], "relaxed_in": "r²SCAN+rVV10", "starting_structure": "a guess, made by putting other elements into a structure that a learned potential had relaxed, and scaling its cell"}, "values": {"refractive_index_at_long_wavelengths": 2.39, "electronic_permittivity": 5.74, "refractive_index_at_589_nm": 2.63, "refractive_index_at_589_nm_by_polarisation": {"across c": 2.64, "along c": 2.62}, "birefringence_at_long_wavelengths": 0.023, "birefringence_at_589_nm": 0.027, "abbe_number": null, "onset_of_direct_absorption_at_1_per_μm_eV": 2.31, "onset_above_band_gap_eV": 0.03, "onset_of_direct_absorption_at_10_per_μm_eV": 3.16, "direct_absorption_at_589_nm_per_μm": 0, "efficiency_of_an_ideal_solar_cell_0.5_μm_thick_by_direct_absorption_percent": 15.8}, "ground_state": {"method": "r²SCAN+rVV10", "program": "dft", "energy_above_hull_meV_per_atom": 54, "magnetic_order": "none"}, "notes_on_the_results": {"notes": ["Spin–orbit coupling takes much of HSE06's gap, so this spectrum, which lacks it, may be far from the real one.", "Every transition is moved up by 0.50 eV, which makes the least direct gap 2.28 eV, as in HSE06. That is also its band gap.", "The transition across r²SCAN+rVV10's least direct gap, at Γ, is allowed: its Kane energy 2|p|²/m is 5.32 eV, as a mean over polarisations (8.0 across c and 0.00 along c). That is summed over the 2 transitions within about 0.03 eV of the lowest. Another strong transition lies only 0.03 eV higher, and isn't counted.", "The polarisations' onsets lie close together: their spread, from where one reaches 1 per μm to where all do, is 0.04 eV.", "Up to 9 eV, the mean ε₂, smoothed by 0.1 eV, has peaks of 6.7 at 3.6 eV, 8.2 at 6.5 eV and 8.6 at 7.1 eV.", "The mean index rises by 0.2279 from 656 to 486 nm, for an Abbe number of 7.2, which doesn't count, since the crystal absorbs at or near those wavelengths.", "Sunlight (AM1.5G) offers 9.2 mA/cm² above the band gap of 2.28 eV, of which a film 500 nm thick on a mirror, with no reflection at its front, absorbs 8.7. With only the radiative loss of a perfect absorber with that gap, a film's efficiency would be 15.8%.", "Spin–orbit coupling, which is left out, narrows the least direct gap by 0.95 eV, and may move the onsets by as much. The absorption at 589 nm could then be much stronger. A solar cell's efficiency could be far from this one."]}, "run_times": {"this_property": ["HSE06 single point (6 atoms, 4×4×4 k-mesh): 47 s on 16 vCPUs (Intel Xeon).", "r²SCAN+rVV10 single point with independent-particle optics, 2 runs (6 atoms, 75 k-points): 51 s (1 k-point for the optics, 14 empty bands) and 2.9 min (41 empty bands, k·p interpolation between the k-points) on 4 vCPUs (Intel Xeon).", "Together these used 27 vCPU-minutes."]}}